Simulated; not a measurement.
{"formula": "PdAuZn4", "space_group": "C2/m", "property": "electric field gradients and quadrupole couplings", "method": {"name": "r²SCAN", "program": "our DFT code", "known_error": "These runs use's own PAW data, which differ from the ground state's."}, "notes": ["The gradients are for atoms at rest. Vzz is the tensor's principal value of largest size. A coupling is the size of eQVzz/h, for the isotope's tabulated quadrupole moment Q (Stone, IAEA, INDC(NDS)-0833, 2021).", "Spin–orbit coupling is left out, which can move the gradients at and beside Au. In our tests it moved some heavy elements' by next to nothing, and Bi's in Bi₂Se₃ by over half."], "caution": "Some of these results are doubtful; see the notes after them.", "values": {"sites": {"Pd": {"Vzz_1e21_V_per_m2": 1.24, "asymmetry": 0.82, "isotope": "105Pd", "quadrupole_coupling_size_MHz": 19.8, "highest_NQR_line_MHz": 5.38}, "Au": {"Vzz_1e21_V_per_m2": 4.38, "asymmetry": 0.84, "Vzz_axis": "towards a neighbouring Pd", "isotope": "197Au", "quadrupole_coupling_size_MHz": 57.9, "highest_NQR_line_MHz": 32.2}, "Zn": {"Vzz_1e21_V_per_m2": 4.74, "asymmetry": 0.28, "isotope": "67Zn", "quadrupole_coupling_size_MHz": 14.0, "highest_NQR_line_MHz": 4.13}}}, "structure": {"cell": {"a": 5.316, "b": 7.234, "c": 5.31, "beta": 113.73}, "sites": [["Pd", "2a", 0, 0, 0], ["Au", "2d", 0, 0.5, 0.5], ["Zn", "8j", 0.2471, 0.3095, 0.2417]], "relaxed_in": "r²SCAN", "starting_structure": "a calculated one from the Alexandria database"}, "ground_state": {"method": "r²SCAN", "program": "our DFT code", "energy_above_hull_meV_per_atom": 101, "magnetic_order": "none"}, "notes_on_the_results": {"notes": ["By Löwdin's projections in our DFT code, Au's d orbitals hold 9.77 electrons, and dxy + dx²−y² − (dxz + dyz)/2 − dz² is −0.02, with z along the axis of Vzz. These counts move charge from anions to cations, so they compare only between sites with like neighbours, and to about 0.03 electron. A positive imbalance makes Vzz more positive, but uneven p orbitals, which aren't counted, often outweigh it.", "The gradient at Pd is what is left of large parts that cancel. In our repeats of gradients over 0.3 × 10²¹ V/m² that passed our other checks, our DFT code's and VASP's sizes differed by over a quarter at 3 of 36 sites of Pd.", "The gradient at Au is less sure than the known error says. Those of linear gold(I) were 11 to 38% too small, and those of square-planar gold(III) up to 1.9 mm/s off, most of all where the measured one is near zero.", "At Pd and Zn, a coarser mesh of k-points may change the gradient by up to a quarter, or by 0.04 × 10²¹ V/m² where it is small.", "Where the asymmetry is near 1, Vzz's sign and axis say little."]}, "run_times": {"this_property": ["Our DFT code, r²SCAN single point with electric field gradients (6 atoms, 4,536 k-points): 22 s on 16 vCPUs (Intel Xeon).", "Our DFT code, r²SCAN single point with electric field gradients on a coarser k-mesh as a check (6 atoms, 2,156 k-points): 32 s on 4 vCPUs (Intel Xeon).", "Our DFT code, r²SCAN single point (6 atoms, 1,089 k-points): 76 s on 4 vCPUs (Intel Xeon).", "Together these used 13 vCPU-minutes."]}}